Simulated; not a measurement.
{"formula": "CoSn(PO4)2", "space_group": "P2_1/m", "property": "orbital make-up of the electronic states", "method": {"name": "r²SCAN+U (U = 2.3 eV on Co), with Löwdin's projections of the states", "program": "our DFT code", "known_error": "In our tests on eleven compounds of Cr to Ni, VASP's U, which acts on other orbitals than our DFT code's, gave the d states 1 to 9 points more of the valence edge, in one made the lowest empty state another band's, and moved the d states' centre up by up to 0.4 eV and the anion's p down by up to 0.6 in the five where those were compared, while another choice of orbitals often changes a share by 10 to 60% of itself."}, "notes": ["Our DFT code projects the states on free atoms' orbitals, made orthogonal by Löwdin's method, and our own script averages over energy, so counts and shares are approximate.", "A shell's centre is the mean energy of the middle 80% of its filled states, over all its element's atoms, and its marks are the means around their 10% and 90% points. Its count includes its share of the bonds, so a formally empty shell has one too.", "What a shell has below the lowest energy that is counted, as in the 2s bands of N, O and F, is left out, so its count can be short.", "Energies are from the valence-band top, and states are counted down to −12 eV, or −17 for Sn 5s. A shell may have gaps between its marks, so its centre is a mean and needn't be a level. Weight in a distant band can pull a mark far out, and the centre too.", "The U lowers the filled states of the shell that it acts on and raises the empty ones, so these figures depend on its size.", "The shares of the highest filled and the lowest empty state are means over any states that are degenerate with them. Those within 0.3 eV can differ, since a flatter band nearby can outweigh that state.", "The rest of the states lies in shells that aren't named, such as most elements' outer s, or in no orbital, as between the atoms. Most metals' empty p shells aren't projected on, so their neighbours' counts and shares take in part of that weight.", "These states are calculated without spin–orbit coupling, which would split Sn 5p.", "The remaining notes are on the crystal's structure and ground state.", "In our tests on oxides, the gap in r²SCAN with a U missed measured ones by 0.5 eV on average, and was about as often too wide as too narrow.", "r²SCAN+U can choose the wrong magnetic order, or give one to a crystal that really has none."], "caution": "The crystal's structure or ground state is in some doubt; see the notes after the results.", "values": {"filled_shells": {"Co 3d": {"electrons_per_atom": 7.2, "centre_eV": -2.49, "lower_mark_eV": -5.3, "upper_mark_eV": -0.4}, "Sn 5s": {"electrons_per_atom": 0.6, "centre_eV": -8.86, "lower_mark_eV": -10.4, "upper_mark_eV": -5.2}, "Sn 5p": {"electrons_per_atom": 0.9, "centre_eV": -6.31, "lower_mark_eV": -9.0, "upper_mark_eV": -3.4}, "P 3p": {"electrons_per_atom": 1.1, "centre_eV": -6.04, "lower_mark_eV": -7.5, "upper_mark_eV": -3.3}, "O 2p": {"electrons_per_atom": 5.0, "centre_eV": -3.89, "lower_mark_eV": -7.5, "upper_mark_eV": -1.5}}, "shares_within_0.3_eV_of_the_valence_band_top_percent": {"Co 3d": 68, "O 2p": 30, "P 3p": 1, "the rest": 1}, "shares_within_0.3_eV_of_the_conduction_band_bottom_percent": {"Sn 5s": 46, "O 2p": 16, "Co 3d": 5, "P 3p": 4, "Sn 5p": 1, "the rest": 28}, "shares_of_the_highest_filled_state_percent": {"Co 3d": 66, "O 2p": 33, "the rest": 1}, "shares_of_the_lowest_empty_state_percent": {"Sn 5s": 46, "O 2p": 14, "P 3p": 4, "Co 3d": 3, "Sn 5p": 1, "the rest": 33}}, "structure": {"cell": {"a": 4.89, "b": 5.892, "c": 9.903, "beta": 90.52}, "sites": [["Co", "2e", 0.0776, 0.25, 0.2202], ["Sn", "2e", 0.4354, 0.25, 0.7217], ["P", "2e", 0.6127, 0.25, 0.4095], ["P", "2e", 0.872, 0.25, 0.9094], ["O", "2e", 0.1776, 0.25, 0.8771], ["O", "2e", 0.3097, 0.25, 0.3879], ["O", "2e", 0.6851, 0.25, 0.561], ["O", "2e", 0.8334, 0.25, 0.0587], ["O", "4f", 0.28, 0.5494, 0.1655], ["O", "4f", 0.241, 0.5436, 0.6595]], "relaxed_in": "r²SCAN+U (U = 2.3 eV on Co)", "starting_structure": "a calculated one from the Materials Project"}, "ground_state": {"method": "r²SCAN+U", "program": "our DFT code", "energy_above_hull_meV_per_atom": 34, "magnetic_order": "antiferromagnetic"}, "notes_on_the_results": {"notes": ["The remaining notes are on the crystal's structure and ground state.", "The electrons with a U may settle in several states, and this is the lowest that a search found in this cell."]}, "run_times": {"this_property": ["Our DFT code, r²SCAN+U single point with density of states (48 atoms, 45 k-points, 360-point k-mesh for the density of states, spin-polarised): 4.4 min on 16 vCPUs (AMD EPYC)."]}}